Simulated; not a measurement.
{"step": "Cu(hfac)(cod)* → Cu(cyclo[CH2CH2CHCHCH2CHCHCH])(hfac)* + H*", "covered_by": "H*, 25 in the cell, or 13.7 a nm²", "abbreviations": {"cod": "1,5-cyclooctadiene, C8H12", "hfac": "hexafluoroacetylacetonate, C5HO2F6"}, "face": "θ-CuAl₂(001)", "about": "Part of a network of reactions for the thermal atomic layer deposition of CuAl2 on itself. The slab was cut from the crystal at rev-vdW-DF2's lattice (a = 6.044, c = 4.870 Å), and is 7.1 Å thick, with its lowest 55% of atoms held and Al outermost. In rev-vdW-DF2 it had the lowest surface energy of 29 endings of 9 low-index faces that aren't polar, each in its smallest cell, at chemical potentials midway between those of the film's equilibria with its two neighbouring solids. In rev-vdW-DF2's tests of this slab with Cl, CO and an adatom, a finer k-mesh than the energies' moved an energy of adsorption by up to 0.07 eV (5.8%), a wider cell (where the site was the same) by 0.02 eV (1.8%), and more held layers by 0.10 eV (8.0%), where the percentages are of those energies' mean size. The film is taken to be this form of the crystal, though it may grow in another, or be amorphous.", "method": "Plane-wave PAW DFT in our DFT code. rev-vdW-DF2 made the structures and vibrations, from starts that learned potentials proposed, and r²SCAN+rVV10, optB88-vdW and RPBE are single points on those structures. optB88-vdW is close kin to rev-vdW-DF2, so their agreement shows little. RPBE has no dispersion, so it binds large fragments too weakly, to the slab and to each other. A star marks what is adsorbed. Energies are electronic, with no zero-point energy unless they say so. PET-MAD ran with D3 dispersion. The slab is Al80Cu30, with its lowest 60 atoms held, in a cell of 1.83 nm² by 27.5 Å, with a dipole correction. Its k-mesh is 2×2 shifted for structures and 3×3 for energies, which are extrapolated from a Gaussian smearing of 0.2 eV. Each energy had a search for lower electronic states. rev-vdW-DF2's also tested for a magnet, and the other methods have spin only where it found one. In a bond or a structure the slab's atoms are marked (s) and the layer's (l), and z is from the slab's highest atom under the layer alone. Atoms count as bonded within 1.22 times the sum of their covalent radii plus 0.1 Å, and hollows of different stacking aren't told apart. Wavenumbers are with the slab held still, so by the reduced mass the stretch of a bond to one of its atoms is too low, by up to about half where that atom is much the lighter. The layer is held still too, so the stretch of a heavy atom's bond to one of its light atoms can be several times too low. The layer's copies are spectators, and whatever the equation names is added to them. Every structure has that same count, which stay whole on the slab but are arranged anew, and its energy is taken against the layer alone, as its own search arranged it, which needn't be the lowest way. What is added can squeeze the spectators into the rest of a small cell, which can cost more than on a wide face at this coverage. Only a metal atom that is added, bare or in a complex, may bond to spectators, and not if one of its ligands is their like. Any other bond to one counts as another species, and so as another step. Whether such a layer would form, or last at a process's temperature, isn't tested here. Each reactant and product is at its lowest found, in a cell of its own with the whole layer. But Cu(hfac)(cod)* was sought by landing the free molecule, so a lower form may lie behind a barrier. A path may pass through such a form, and the values still count from the given one.", "the_layer_alone_in_rev-vdW-DF2": {"copies_by_their_bonds": {"H to 2 Al": 12, "H to 1 Al": 11, "H to 1 Al and 1 Cu": 2}, "copies_under_a_slab_atom": 1, "it_rebuilds_the_face": "It moves atoms of the slab by up to about 1.4 Å."}, "search": "The learned potential PET-MAD began 18 scans and 40 guesses with the bonds half made, tried tops in 80 further arrangements of the spectators, and refined the lowest. DFT tried 2 of its lowest paths, and a lower one may exist. Moves between sites, of the spectators too, are taken to be faster than the step.", "known_errors": ["Against 15 barriers of small molecules on Ru, Rh, Ir and NiAl, derived from measurements (three are those of functionals that match molecular beams, one of them RPBE), the mean absolute error was 0.41 eV (46% of the mean size) in rev-vdW-DF2, 0.50 (55%) in r²SCAN+rVV10, 0.35 (39%) in optB88-vdW and 0.16 (18%) in RPBE. On average rev-vdW-DF2 put the 7 from the gas 0.56 eV (77%) too low, the 5 splittings on the surface 0.29 eV (31%) too low and the 3 recombinations 0.28 eV (22%) too high. In rev-vdW-DF2, 29 differences between them of over 0.2 eV (0.87 on average) were 58% off, and 86% had the right sign. So rev-vdW-DF2 missed our pass mark (0.2 eV and 25%, with differences under 50% off and 85% right in sign). RPBE met it. Trends between faces are barely tested. No measured case had a halogen, a precursor or a large ligand, or was on Mo or a silicide.", "In all 26 whole reactions that were checked against tabulated enthalpies (of metal halides, carbonyls and RuO₄), all four methods put the way from the gaseous precursor to the film too far uphill, by a mean 1.6 to 1.9 eV a molecule (47% to 57% of the mean size). Their spread doesn't show this error, and how it's shared among the steps is unknown.", "That check is of clean faces. Among spectators only two values were checked, water's binding among O on Ru and CO's barrier to burning among O on Rh (with 0.44 of a layer, against the measured 0.5), and the mean absolute error was 0.18 eV (20% of the mean size) in rev-vdW-DF2, 0.33 (37%) in r²SCAN+rVV10, 0.18 (21%) in optB88-vdW and 0.27 (30%) in RPBE. These are too few for a pass.", "A lower arrangement may exist. A fragment that is no step's reactant has seldom had such a start.", "Of 161 random states and tops on covered faces, a search twice as long from another seed found one lower by over 0.1 eV for 29 (18%), by 1.12 eV at most, and only a higher one for 25. It found one for 1 of the 2 that had none.", "In 14 random cases with no spin in the narrower cells, VASP's r²SCAN+rVV10 gave the saddles' heights over their two ends within 0.008 eV of this program's on average (1.0% of their mean size), and 0.04 eV at worst."], "outcome": "The top is a saddle that was converged on DFT's forces, with a negative curvature along its mode. DFT relaxations from its two sides gave the structures before and after it. Those could stop at 0.05 eV/Å, so either may be a shelf and no true minimum.", "top_above_the_reactants_eV": {"covered": {"rev-vdW-DF2": 1.92, "r²SCAN+rVV10": 2.12, "optB88-vdW": 1.9, "RPBE": 2.04, "range": "0.22 eV, 11% of their mean size (0.22 eV without RPBE)"}}, "top_above_the_free_molecule_eV": {"covered": {"rev-vdW-DF2": -1.17, "r²SCAN+rVV10": -1.38, "optB88-vdW": -1.59, "RPBE": 1.55, "range": "3.14 eV, 221% of their mean size (0.42 eV without RPBE)", "signs": "differ, but only by RPBE's"}, "clean": {"r²SCAN+rVV10": -1.77, "optB88-vdW": -2.22, "RPBE": 0.27}}, "rise_of_the_top_from_the_clean_face_eV": {"r²SCAN+rVV10": 0.39, "optB88-vdW": 0.63, "RPBE": 1.28, "signs": "agree"}, "rates": {"about": "By transition-state theory, at kT/h over the highest in free energy of the top and the two sides, with no tunnelling, diffusion or count of equivalent paths. Where two fragments meet, a constant is per site, and is to be multiplied by both coverages. The adsorbate's atoms vibrate harmonically on a rigid slab, with imaginary modes and those under 50 cm⁻¹ raised to that, which understates the entropy of what is loosely bound. They leave out the layer's own vibrations and the entropy of its arrangements. The products apart have no energy here, so no rise to them is counted.", "°C": [200, 300, 400], "forward": {"rev-vdW-DF2_zero_point_change_to_the_top_eV": -0.21, "rev-vdW-DF2_prefactor_over_the_top_at_300_°C_per_s": "6.0e+12", "log10_rate_constant_per_s": {"rev-vdW-DF2": [-5.5, -2.3, 0.1], "r²SCAN+rVV10": [-7.6, -4.0, -1.4], "optB88-vdW": [-5.3, -2.1, 0.2], "RPBE": [-6.8, -3.3, -0.8], "range": [2.3, 1.9, 1.6], "range_without_RPBE": [2.3, 1.9, 1.6]}}, "from_the_gas": {"about": "Of an ideal gas that is trapped at every collision, and then either leaves or takes this step, on 15 sites a nm². It assumes a free way to where the path begins, which may be a ready hole in the layer, so the real chance may be orders of magnitude lower.", "collisions_per_site_and_s_at_10_Pa": [4100.0, 3800.0, 3500.0], "log10_chance_per_collision_if_the_way_in_is_free": {"rev-vdW-DF2": [0.0, 0.0, 0.0], "r²SCAN+rVV10": [0.0, 0.0, 0.0], "optB88-vdW": [0.0, 0.0, 0.0], "RPBE": [-21.9, -19.2, -17.3], "range": [21.9, 19.2, 17.3], "range_without_RPBE": [0.0, 0.0, 0.0]}}}, "in_rev-vdW-DF2": {"apart": {"Cu(hfac)(cod)*": "Cu to 1 Al; O to 1 Al (×2); C to 1 Al; Cu to a spectator's H", "H*": "H to 1 Al and 1 Cu"}, "along_the_path": {"before": {"eV_against_the_top_on_the_structures_mesh": -1.9, "parting_C6–H8_Å": 1.1, "bonded": "O to 1 Al (×2); C to 1 Al; Cu to a spectator's H"}, "top": {"eV_against_the_top_on_the_structures_mesh": 0.0, "parting_C6–H8_Å": 1.85, "bonded": "H to 1 Al; O to 1 Al (×2); C to 1 Al; Cu to a spectator's H"}, "after": {"eV_against_the_top_on_the_structures_mesh": -0.19, "parting_C6–H8_Å": 2.69, "bonded": "H to 1 Al; O to 1 Al (×2); C to 1 Al; Cu to a spectator's H"}}, "at_the_top": {"bonds_to_the_slab_Å": {"H8–Al(s)": [1.72], "O22–Al(s)": [1.83], "C23–Al(s)": [2.14], "O27–Al(s)": [1.76]}, "own_bonds_Å": {"Cu1–C2": 2.11, "Cu1–C4": 2.36, "C2–C4": 1.41, "C4–C6": 1.42, "C6–C9": 1.5, "Cu1–C12": 2.25, "C9–C12": 1.51, "Cu1–C14": 2.37, "C12–C14": 1.36, "C14–C16": 1.5, "C2–C19": 1.51, "C16–C19": 1.53, "Cu1–O22": 2.06, "O22–C23": 1.45, "C23–C24": 1.49, "C24–C26": 1.35, "C26–O27": 1.34, "C26–C28": 1.52, "C28–F29": 1.37, "C28–F30": 1.35, "C28–F31": 1.36, "C23–C32": 1.53, "C32–F33": 1.36, "C32–F34": 1.36, "C32–F35": 1.37}, "bader_charge_e": "not given, as its basins were doubtful", "work_function_eV": {"the_layer_alone": 5.19, "with_it": 4.25}, "wavenumbers_cm-1": "530i 32 45 51 55 58 59 66 70 90 97 104 110 122 124 141 171 174 184 218 222 230 257 260 281 319 322 329 355 375 381 401 438 470 484 500 503 522 542 555 601 603 620 653 663 691 721 733 768 771 792 802 817 838 844 851 861 881 911 935 961 974 997 1014 1020 1030 1040 1049 1082 1115 1119 1132 1142 1163 1177 1184 1193 1222 1252 1258 1293 1304 1330 1358 1366 1384 1402 1418 1427 1450 1487 1575 1629 2874 2891 2946 2960 2977 2997 3005 3027 3061 3063 3080 3094", "to_the_nearest_spectators_Å": ["Cu1–H(l) 1.66", "H5–H(l) 1.94", "H13–H(l) 2.06"]}}, "notes": ["Cu(hfac)(cod)* is bound differently on the clean face (Cu to 1 Al; O to 1 Al; C to 1 Al; O to 2 Al), so the two faces' values are of unlike states.", "The two faces' tops are bound in unlike ways, so their difference includes a change of path."], "doubts": ["The barrier to getting through the layer from the gas has no estimate here, and may be what limits this step.", "Some of these results are doubtful; see the notes after them."], "notes_on_the_results": {"doubts": ["Cu(hfac)(cod)*, with the layer, moves an atom of the slab by about 1.35 Å, so it doesn't simply lie on the face as that was cut.", "In rev-vdW-DF2 1 of 7 starts of Cu(hfac)(cod)* didn't stay as they were. The lowest of those became Cu(cod)* + hfac*, 0.52 eV above the given state, which may be short-lived.", "On PET-MAD 17 of 112 starts of Cu(hfac)(cod)* broke up, so it may split where it reaches the slab, as most of those starts put it in a ready hole in the layer. Its state is only the lowest that stayed whole.", "In rev-vdW-DF2 4 of 5 starts of Cu(hfac)(cod)* on the clean face didn't stay as they were. The lowest of those became Cu(cod)* + hfac*, 0.62 eV below the given state, which may be short-lived.", "On PET-MAD 19 of 112 starts of Cu(hfac)(cod)* on the clean face broke up, so it may split as it lands. Its state is only the lowest that stayed whole.", "H*, with the layer, moves an atom of the slab by about 1.44 Å, so it doesn't simply lie on the face as that was cut.", "The top, with the layer, moves an atom of the slab by about 1.4 Å, so it doesn't simply lie on the face as that was cut."]}, "run_times": ["a search for a fragment's layers with the learned potential PET-MAD (153 atoms): 3,264 s on 16 vCPUs (AMD EPYC).", "anneals by molecular dynamics, and relaxations with a learned potential, and not DFT (135 atoms): 103 s on one shared H100.", "relaxations with a learned potential, and not DFT (135 atoms): 2 s on one shared H100.", "rev-vdW-DF2 relaxation of a slab in our DFT code, 5 runs (135 atoms): 84 to 272 s each on 16 vCPUs (AMD EPYC, Intel Xeon).", "rev-vdW-DF2 single point on a slab in our DFT code, with a search for lower electronic states, 4 runs (135 to 170 atoms): 34 to 415 s each on 16 vCPUs (AMD EPYC, Intel Xeon).", "a search for a fragment's poses with the learned potential PET-MAD (145 atoms): 3,083 s on 16 vCPUs (AMD EPYC).", "a search for a step's saddles with the learned potential PET-MAD, 2 runs (145 to 170 atoms): 3,353 to 3,490 s each on 16 vCPUs (AMD EPYC).", "a search for a fragment's poses among spectators with the learned potential PET-MAD (170 atoms): 3,930 s on 16 vCPUs (AMD EPYC).", "rev-vdW-DF2 search for a saddle and its ends in our DFT code, with the learned potential PET-MAD choosing the steps (170 atoms): 1,856 s on 16 vCPUs (AMD EPYC).", "r²SCAN+rVV10 single point on a slab in our DFT code, with a search for lower electronic states, 2 runs (135 to 170 atoms): 271 to 403 s each on 16 vCPUs (Intel Xeon).", "optB88-vdW single point on a slab in our DFT code, with a search for lower electronic states, 2 runs (135 to 170 atoms): 193 to 224 s each on 16 vCPUs (Intel Xeon).", "RPBE single point on a slab in our DFT code, with a search for lower electronic states, 2 runs (135 to 170 atoms): 71 to 87 s each on 16 vCPUs (AMD EPYC).", "rev-vdW-DF2 force constants of an adsorbate by finite differences in our DFT code, 6 runs (170 atoms): 825 to 2,168 s each on 16 vCPUs (AMD EPYC, Intel Xeon)."]}